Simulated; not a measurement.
{"formula": "NiTi2O2(PO4)2", "space_group": "P2_1/c", "property": "refractive index and optical absorption", "method": {"name": "r²SCAN+U by independent particles, moved to HSE06's gap, without excitons, local fields, phonons or spin–orbit coupling", "program": "dft", "known_error": "We have no test on magnets, and in our tests on 54 other crystals with direct gaps over 1.2 eV, it missed the refractive index measured below the gap by 3% on average."}, "notes": ["In a magnet one shift for all transitions is crude, and those within an ion's own shell, which colour many such crystals, are missing.", "The onsets share the error of HSE06's gap. In our tests on 44 magnetic insulators of 3d metals, HSE06 missed the measured gap, mostly an edge of absorption, by 0.7 eV on average, and was usually too wide.", "The remaining notes are on the crystal's structure and ground state.", "A crystal with this formula and space group has been made, but this one began from another, predicted structure, and needn't have the same arrangement of atoms.", "In our tests on oxides of divalent Mn or Ni, the gap in r²SCAN with a U was mostly too narrow, by up to 1.8 eV.", "r²SCAN+U can choose the wrong magnetic order, or give one to a crystal that really has none."], "caution": "The crystal's structure or ground state is in some doubt; see the notes after the results.", "structure": {"cell": {"a": 6.464, "b": 7.334, "c": 7.293, "beta": 90.91}, "sites": [["Ni", "2a", 0, 0, 0], ["Ti", "4e", 0.2612, 0.2234, 0.3421], ["P", "4e", 0.2458, 0.6258, 0.1289], ["O", "4e", 0.0616, 0.743, 0.6263], ["O", "4e", 0.2239, 0.0016, 0.7965], ["O", "4e", 0.2249, 0.1623, 0.1119], ["O", "4e", 0.2474, 0.5119, 0.9528], ["O", "4e", 0.4446, 0.7374, 0.1434]], "relaxed_in": "r²SCAN+U (U = 2.4 eV on Ni and 1.4 eV on Ti)", "starting_structure": "a calculated one from the Alexandria database"}, "values": {"refractive_index_at_long_wavelengths": 1.9, "electronic_permittivity": 3.63, "refractive_index_at_589_nm": 1.95, "refractive_index_at_589_nm_by_polarisation": {"at 12° from a": 1.87, "along b": 1.89, "at 13° from c": 2.08}, "birefringence_at_long_wavelengths": 0.184, "birefringence_at_589_nm": 0.21, "abbe_number": 28, "onset_of_direct_absorption_at_1_per_μm_eV": 4.71, "onset_above_band_gap_eV": 0.16, "onset_of_direct_absorption_at_10_per_μm_eV": 5.03, "direct_absorption_at_589_nm_per_μm": 0, "efficiency_of_an_ideal_solar_cell_0.5_μm_thick_by_direct_absorption_percent": 0.0}, "ground_state": {"method": "r²SCAN+U", "program": "dft", "energy_above_hull_meV_per_atom": 0, "magnetic_order": "ferromagnetic", "kind_of_order_is_decided_in_this_method": false}, "notes_on_the_results": {"notes": ["Every transition is moved up by 1.15 eV, which makes the least direct gap 4.57 eV, as in HSE06. That is also its band gap, to within 0.02 eV.", "The transition across r²SCAN+U's least direct gap, at Γ, is forbidden or nearly so: its Kane energy 2|p|²/m is under 0.01 eV. The first transition at that point whose mean Kane energy is 1 eV or more lies 1.04 eV higher.", "Some polarisation reaches 1 per μm at 4.70 eV, and at 4.92 eV all of them do, a spread of 0.22 eV. The first polarisation lies at 32° from c and the last at 20° from a, 79° apart. In between, the strongest absorption falls back to 1.8 per μm, at 4.92 eV.", "Up to 12 eV, the mean ε₂, smoothed by 0.1 eV, has a peak of 4.6 at 5.9 eV.", "The remaining notes are on the crystal's structure and ground state.", "The magnetic order is undecided, since the lowest states are too close to rank with confidence.", "The gap depends on the order: in r²SCAN+U and on the same k-points, another state, with opposed spins and no net moment, has a gap that is 0.08 eV wider."]}, "run_times": {"this_property": ["HSE06 single point with band energies (30 atoms, 3×3×3 k-mesh, bands at 8 k-points, spin-polarised): 83 s on 16 vCPUs (AMD EPYC).", "r²SCAN+U single point with independent-particle optics (30 atoms, 108 k-points, 224 bands, k·p interpolation between the k-points, spin-polarised): 1.9 min on 16 vCPUs (AMD EPYC).", "r²SCAN+U single point with independent-particle optics (30 atoms, 108 k-points, 1 k-point for the optics, 75 empty bands, spin-polarised): 68 s on 16 vCPUs (AMD EPYC).", "Together these used 71 vCPU-minutes."]}}